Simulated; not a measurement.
{"formula": "SrAuGa2Ge", "space_group": "Imm2", "property": "optical response and colour of a metal", "method": {"name": "r²SCAN", "program": "dft", "known_error": "In our tests on 21 metals, its reflectance near 633 nm missed the measured one by 4 percentage points in the median, but by 19 to 28 in copper, TiN and AuAl₂, and in an earlier test by 38 in VN."}, "notes": ["The spectrum is that of independent particles, without local fields or spin–orbit coupling. The free electrons' damping isn't calculated, but taken as 0.1 eV. The transitions between bands are smeared by 0.1 eV, and their lifetimes, which would smooth peaks and dips, are left out.", "A reflectance is a flat surface's at normal incidence, and the colour is that of its mirror reflection in daylight. They and ε are means over polarisations. The film is free-standing and has that mean ε, and the sunlight is AM1.5G. The sphere is far smaller than the wavelength, and a value for a range is a mean over photon energy. The dip is the lowest clear local minimum from 390 to 750 nm, and its place is only rough.", "r²SCAN puts the filled d bands of Au too high, so any transitions from them begin too low, in a true metal by some tenths of an eV.", "The lowest plasmon is taken as the first energy at which ε₁ rises through zero with an ε₂ under 2, or under 5 if that zero is sharp. The strongest peak of energy loss can lie far higher. Over 8 eV ε₁ often grazes zero, so the plasmon can be many eV wide, and another zero could have counted. Its energy hasn't been tested against measurement."], "structure": {"cell": {"a": 4.42, "b": 4.508, "c": 10.748}, "sites": [["Sr", "2a", 0, 0, 0], ["Au", "2a", 0, 0, 0.3772], ["Ga", "2a", 0, 0, 0.6136], ["Ga", "2b", 0, 0.5, 0.7475], ["Ge", "2b", 0, 0.5, 0.249]], "relaxed_in": "r²SCAN", "starting_structure": "a calculated one from the Alexandria database"}, "values": {"unscreened_plasma_energy_of_free_electrons_eV": 4.91, "least_unscreened_plasma_energy_over_polarisations_eV": 4.16, "polarisation_of_plasmon_and_onset": "along a", "lowest_plasmon_eV": 12.6, "interband_onset_eV": null, "reflectance_percent": {"450 nm": 49, "550 nm": 52, "633 nm": 60, "650 nm": 61}, "permittivity_at_633_nm": {"ε1": -6.9, "ε2": 13}, "dip_in_reflectance": {"wavelength_nm": 460, "reflectance_percent": 49}, "interband_ε2": {"0.5 eV": 122, "0.75 eV": 62, "1 eV": 41, "1.25 eV": 25, "1.5 eV": 19, "2 eV": 12, "3 eV": 15, "5 eV": 5.8}, "plasmonic_quality_−ε1/ε2_at_633_nm": 0.54, "colour_CIELAB": {"L*": 78, "a*": 4, "b*": 4, "C*": 6}, "sunlight_absorbed_by_an_opaque_piece_percent": 35, "daylight_through_a_10_nm_film_percent": 35, "width_of_hyperbolic_range_eV": 0.0, "absorption_of_a_small_sphere_in_water_um2_per_um3": {"400 to 700 nm": 18, "700 to 1350 nm": 4.6}, "mean_interband_ε2_from_800_to_2500_nm": 48}, "ground_state": {"method": "r²SCAN", "program": "dft", "energy_above_hull_meV_per_atom": 25, "magnetic_order": "none"}, "notes_on_the_results": {"notes": ["The free electrons' plasma energy is 4.91 eV (5.9 along a, 4.5 along b and 4.2 along c). The plasmon is given for light polarised along a, where the crystal conducts best. With the transitions between bands, the lowest plasmon lies at 12.60 eV, where that polarisation's ε₁ rises through zero and ε₂, with the free electrons' part, is 0.61.", "Up to 8 eV, the mean ε₂ of the transitions between bands has local peaks of 122 at 0.5 eV and 16 at 3.2 eV. For light polarised along a, the ε₂ of the transitions between bands is already over 1 at 0.3 eV, the lowest energy that is looked at, so no onset is given. A clear window, in which it stays under 1 just above the plasmon, is looked for only where the plasmon lies under 5 eV.", "At 633 nm, by axis, ε is −14 + 12i along a, −8.7 + 14i along b and 2.0 + 13i along c. Depending on the polarisation, it reflects 74% along a, 63% along b and 44% along c, a contrast of 29 points by the unrounded values.", "The absorption of a small sphere of it in water has no strong, clear peak between 0.5 and 5 eV, but rises to 98 μm² per μm³ by 5 eV. The sphere's plasmon needs ε₁ near −3.5 and a small ε₂.", "From 1.75 eV to 3.19 eV, ε₁ is negative for one polarisation and positive for another, and that is the widest of several such stretches. But to count as hyperbolic it has to be larger in size than ε₂ in both, and no such range is 0.05 eV wide. Within that stretch it comes nearest at 2.28 eV, where ε is −6.5 + 8.8i along a, −4.5 + 14i along b and 7.0 + 12i along c."]}, "run_times": {"this_property": ["r²SCAN single point with independent-particle optics (5 atoms, 576 k-points, 72 bands, k·p interpolation between the k-points): 83 s on 4 vCPUs (AMD EPYC)."]}}